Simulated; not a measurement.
{"formula": "AgHg4F10", "space_group": "C2/m", "property": "electric field gradients and quadrupole couplings", "method": {"name": "r²SCAN", "program": "dft", "known_error": "These runs use the DFT code's usual PAW data, as the ground state did."}, "notes": ["The gradients are for atoms at rest. Vzz is the tensor's principal value of largest size. A coupling is the size of eQVzz/h, for the isotope's tabulated quadrupole moment Q (Stone, IAEA, INDC(NDS)-0833, 2021). A site's number counts its element's sites in the structure's order.", "Spin–orbit coupling is left out, which can move the gradients at and beside Hg. In our tests it moved some heavy elements' by next to nothing, and Bi's in Bi₂Se₃ by over half.", "The gradients are those of the magnetic state, whose order, uneven filling of the orbitals or slight distortion can give a site a gradient or an asymmetry that the structure's symmetry forbids. Where it makes a site's atoms differ, the largest is given. An NQR line leaves out the hyperfine field of that order, which would split it.", "The remaining notes are on the crystal's structure and ground state.", "r²SCAN can choose the wrong magnetic order, or give one to a crystal that really has none."], "caution": "Some of these results are doubtful; see the notes after them.", "structure": {"cell": {"a": 27.643, "b": 3.952, "c": 3.888, "beta": 96.25}, "sites": [["Ag", "2a", 0, 0, 0], ["Hg", "4i", 0.1995, 0, 0.21], ["Hg", "4i", 0.4015, 0, 0.3581], ["F", "4i", 0.0475, 0, 0.6276], ["F", "4i", 0.1482, 0, 0.6685], ["F", "4i", 0.2496, 0, 0.7496], ["F", "4i", 0.3503, 0, 0.8305], ["F", "4i", 0.4513, 0, 0.8785]], "relaxed_in": "r²SCAN", "starting_structure": "a calculated one from the Alexandria database"}, "values": {"sites": {"Ag": {"Vzz_1e21_V_per_m2": 17.8, "asymmetry": 0.37}, "Hg1": {"Vzz_1e21_V_per_m2": -1.26, "asymmetry": 0.99, "isotope": "201Hg", "quadrupole_coupling_size_MHz": 11.8, "highest_NQR_line_MHz": 6.8}, "Hg2": {"Vzz_1e21_V_per_m2": -5.99, "asymmetry": 0.02, "Vzz_axis": "towards a neighbouring F", "isotope": "201Hg", "quadrupole_coupling_size_MHz": 56.1, "highest_NQR_line_MHz": 28.0}, "F1": {"Vzz_1e21_V_per_m2": 9.98, "asymmetry": 0.45}, "F2": {"Vzz_1e21_V_per_m2": 0.26, "asymmetry": 0.42}, "F3": {"Vzz_1e21_V_per_m2": -0.59, "asymmetry": 0.89}, "F4": {"Vzz_1e21_V_per_m2": -0.93, "asymmetry": 0.97}, "F5": {"Vzz_1e21_V_per_m2": 2.69, "asymmetry": 0.37}}}, "ground_state": {"method": "r²SCAN", "program": "dft", "energy_above_hull_meV_per_atom": 17, "magnetic_order": "antiferromagnetic"}, "notes_on_the_results": {"notes": ["We haven't compared a gradient at Hg1 and Hg2 with measurement, so the known error doesn't cover it.", "Where the asymmetry is near 1, Vzz's sign and axis say little.", "The remaining notes are on the crystal's structure and ground state.", "The crystal's relaxation began in space group I4/mmm with 15 atoms in the primitive cell, and didn't keep that symmetry.", "Against the structure on which the magnetic orders were first compared, the lowest one's relaxation strains the crystal by up to 1.9% and shifts atoms by up to 0.31 Å.", "Without a U, the gap in r²SCAN of a compound with moments on an open d shell can be several times too narrow."]}, "run_times": {"this_property": ["r²SCAN single point with electric field gradients (30 atoms, 96 k-points, spin-polarised): 44 s on 16 vCPUs (Intel Xeon)."]}}